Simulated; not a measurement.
{"formula": "Cs2NpSe3", "space_group": "C2/m", "property": "refractive index and optical absorption", "method": {"name": "r²SCAN+rVV10 by independent particles, moved to HSE06's gap, without excitons, local fields, phonons or spin–orbit coupling", "program": "dft", "known_error": "We have no test on magnets, and in our tests on 54 other crystals with direct gaps over 1.2 eV, it missed the refractive index measured below the gap by 3% on average."}, "notes": ["In a magnet one shift for all transitions is crude, and those within an ion's own shell, which colour many such crystals, are missing. Its magnetic order, with its orbitals, has less symmetry than the given structure, and so adds to any difference between polarisations. Domains, or warmth, would average that part out. With Np, spin–orbit coupling could lower the edge by anything from almost nothing to about 1.2 eV, and no value from this spectrum is corrected for that. If p, d or f levels of Np form a band edge, spin–orbit coupling mixes them, which can brighten a weak or forbidden transition, though not one that parity forbids, and can shrink the spread between polarisations. r²SCAN+rVV10 misplaces the f levels of Np, so the transitions from or to them are unreliable.", "Spin–orbit coupling, which is left out, splits a partly filled f shell, and may change the gap and this spectrum markedly.", "The onsets share the error of HSE06's gap. We have no test on such magnets, and in our tests on four magnetic dioxides of actinides HSE06 missed the measured gap by 0.3 eV on average.", "The remaining notes are on the crystal's structure and ground state.", "A partly filled 5f shell has several states in r²SCAN, and a calculation can end in one that is up to 0.1 eV per atom above the lowest, with another gap and another ranking of the magnetic orders.", "The ground state's moments on neptunium are the spins alone, without the orbital moments that spin–orbit coupling brings. The real moments on neptunium, and their order, may be quite different, or they may vanish.", "r²SCAN puts the filled 5f levels of neptunium too high and the empty ones too low, so the real gap may be much wider than r²SCAN's.", "With spin–orbit coupling a gap in r²SCAN+rVV10 is usually too narrow, so it needn't be nearer the real one than the gap without.", "r²SCAN+rVV10 can choose the wrong magnetic order, or give one to a crystal that really has none."], "caution": "Some of these results are doubtful; see the notes after them.", "structure": {"cell": {"a": 7.776, "b": 13.391, "c": 8.697, "beta": 107.53}, "sites": [["Cs", "2a", 0, 0, 0], ["Cs", "2d", 0, 0.5, 0.5], ["Cs", "4g", 0, 0.3538, 0], ["Np", "4h", 0, 0.1682, 0.5], ["Se", "4i", 0.1719, 0, 0.6871], ["Se", "8j", 0.2347, 0.1975, 0.3037]], "relaxed_in": "r²SCAN+rVV10", "starting_structure": "a guess, made by putting other elements into another crystal's structure, and relaxing or resizing it with learned potentials"}, "values": {"refractive_index_at_long_wavelengths": 2.26, "electronic_permittivity": 5.12, "refractive_index_at_589_nm": 2.64, "refractive_index_at_589_nm_by_polarisation": {"nearly perpendicular to the ab plane": 2.36, "at 40° from a": 2.76, "at 40° from b": 2.78}, "birefringence_at_long_wavelengths": 0.13, "birefringence_at_589_nm": 0.419, "abbe_number": null, "onset_of_direct_absorption_at_1_per_μm_eV": 2.11, "onset_above_band_gap_eV": 0.06, "onset_of_direct_absorption_at_10_per_μm_eV": 2.42, "direct_absorption_at_589_nm_per_μm": 0.97, "efficiency_of_an_ideal_solar_cell_0.5_μm_thick_by_direct_absorption_percent": 20.0}, "ground_state": {"method": "r²SCAN+rVV10", "program": "dft", "energy_above_hull_meV_per_atom": 0, "magnetic_order": "antiferromagnetic"}, "notes_on_the_results": {"notes": ["Every transition is moved up by 0.93 eV, which makes the least direct gap 2.07 eV, as in HSE06. That is also its band gap, to within 0.02 eV.", "The transition across r²SCAN+rVV10's least direct gap is weak: its Kane energy 2|p|²/m is 0.04 eV, as a mean over polarisations. The first transition at that point whose mean Kane energy is 1 eV or more lies 2.64 eV higher.", "Some polarisation reaches 1 per μm at 2.08 eV, and at 2.24 eV all of them do, a spread of 0.16 eV. The first polarisation lies at 39° from b and the last nearly perpendicular to the ab plane, 88° apart.", "Up to 9 eV, the mean ε₂, smoothed by 0.1 eV, has peaks of 2.4 at 3.5 eV, 4.8 at 5.1 eV and 5.6 at 8.4 eV.", "Light of 589 nm lies above the direct gap, so the index there is the real part of a complex one, which we haven't tested and which can change fast with the wavelength. The mean index rises by 0.0506 from 656 to 486 nm, for an Abbe number of 32.4, which doesn't count, since the crystal absorbs at or near those wavelengths.", "Sunlight (AM1.5G) offers 13.5 mA/cm² above the band gap of 2.05 eV, of which a film 500 nm thick on a mirror, with no reflection at its front, absorbs 12.4. With only the radiative loss of a perfect absorber with that gap, a film's efficiency would be 20.0%.", "The remaining notes are on the crystal's structure and ground state.", "The ground state's band edges weren't searched for again with spin–orbit coupling, so its gap with that may be too wide."]}, "run_times": {"this_property": ["HSE06 single point with band energies, with its SCF unconverged, 2 runs (24 atoms, 8 k-points, bands at 5 k-points, spin-polarised): 5.2 to 5.5 min each on 32 vCPUs (Intel Xeon).", "PBEsol+U single point, 2 runs (24 atoms, 4 k-points, spin-polarised): 71 s to 7.4 min each on 4 vCPUs (Intel Xeon).", "PBEsol+U search for the lowest filling of the orbitals (24 atoms, 4 k-points, spin-polarised, light settings): 17 min on 4 vCPUs (Intel Xeon).", "HSE06 single point with band energies (24 atoms, 8 k-points, bands at 5 k-points, spin-polarised): 30 min on 32 vCPUs (Intel Xeon).", "r²SCAN+rVV10 single point with independent-particle optics, 2 runs (24 atoms, 64 k-points, spin-polarised): 10 min (1 k-point for the optics, 89 empty bands) and 2.6 h (194 empty bands, k·p interpolation between the k-points) on 16 vCPUs (Intel Xeon).", "Together these used 68 vCPU-hours."]}}